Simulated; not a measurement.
{"formula": "SmTaO4", "space_group": "P2/c", "property": "Seebeck coefficient against doping and temperature", "of": {"carriers": "holes"}, "method": {"name": "Boltzmann equation at a constant relaxation time, on r²SCAN's bands with spin–orbit coupling", "program": "VASP 6.6.1 and BoltzTraP2 26.3.1", "known_error": "In our only tests with gaps over 1 eV in r²SCAN, on three oxides and TiCoSb, whose gaps reach 2.2 eV, it fell short of all 14 measured coefficients, typically by a third."}, "notes": ["The bands are VASP's, with its own PAW files, since our DFT code can't give spin–orbit coupling with the PAW files that we made to hold 4f in the core. So their gap without the coupling can differ from the ground state's.", "BoltzTraP2 interpolated the bands from 239 k-points that symmetry leaves distinct, and misses further points near the edges by about 1 meV.", "Each mass is that of one parabolic band with as many holes and the same conductivity or Seebeck coefficient.", "The values without an axis are for grains of all orientations side by side. In so low a symmetry the axes are the conductivity's principal ones, which are found anew at each doping and temperature.", "While one sign of carrier conducts, the coefficient depends on how the relaxation time changes with energy, and not on its length. The second set of values has scattering in proportion to the density of states, which in doped crystals missed measurements by more, nearly always falling short, and sometimes had the wrong sign.", "Doping only moves the Fermi level in the static crystal's bands, which is crude at 10²¹ per cm³. Phonon drag and polarons are left out, and whether the crystal can be so doped or so heated isn't calculated.", "The remaining notes are on the crystal's structure and ground state.", "Sm is calculated as trivalent, with its 4f electrons held in the core, so their moment and levels are left out. Its PAW file is pslibrary's, regenerated with an added f projector that was set by agreement with VASP.", "Sm's empty 4f level may really lie below the conduction band, and narrow the gap.", "The gap in r²SCAN is usually too narrow, unless a real 4f level lies inside it.", "The ground state's values with spin–orbit coupling are our DFT code's without it, plus the changes that VASP finds in r²SCAN, since our DFT code can't add it with our PAW files that hold 4f electrons in the core."], "caution": "Some of these results are doubtful; see the notes after them.", "structure": {"cell": {"a": 5.195, "b": 5.54, "c": 5.388, "beta": 96.7}, "sites": [["Sm", "2e", 0, 0.2355, 0.25], ["Ta", "2f", 0.5, 0.6905, 0.25], ["O", "4g", 0.255, 0.089, 0.6063], ["O", "4g", 0.2721, 0.4383, 0.99]], "relaxed_in": "r²SCAN", "starting_structure": "a calculated one from the Materials Project"}, "values": {"net_doping_per_cm3": [1e+18, 1e+19, 1e+20, 1e+21], "seebeck_coefficient_microvolt_per_K": {"300 K": [597, 400, 213, 80], "600 K": [717, 520, 326, 161], "900 K": [800, 602, 406, 225]}, "seebeck_coefficient_with_scattering_by_density_of_states_microvolt_per_K": {"300 K": [528, 332, 150, 21], "600 K": [630, 433, 238, 67], "900 K": [700, 502, 306, 121]}, "seebeck_coefficient_by_axis_microvolt_per_K": {"best conducting": {"300 K": [601, 404, 216, 73], "600 K": [707, 509, 314, 142], "900 K": [779, 581, 384, 200]}, "second": {"300 K": [601, 404, 217, 87], "600 K": [728, 530, 336, 173], "900 K": [812, 614, 418, 236]}, "third": {"300 K": [580, 383, 197, 94], "600 K": [734, 536, 345, 201], "900 K": [838, 640, 444, 266]}}, "conductivity_over_relaxation_time_1e18_per_ohm_m_s": {"300 K": [0.013, 0.13, 1.3, 10], "600 K": [0.01, 0.1, 0.97, 8.1], "900 K": [0.0071, 0.071, 0.7, 6.2]}, "conductivity_over_relaxation_time_by_axis_1e18_per_ohm_m_s": {"best conducting": {"300 K": [0.022, 0.22, 2.2, 18], "600 K": [0.017, 0.17, 1.6, 13], "900 K": [0.011, 0.11, 1.1, 9.3]}, "second": {"300 K": [0.0097, 0.097, 0.95, 8.1], "600 K": [0.0078, 0.078, 0.77, 6.6], "900 K": [0.0059, 0.059, 0.58, 5.3]}, "third": {"300 K": [0.0073, 0.072, 0.67, 4.7], "600 K": [0.0053, 0.053, 0.52, 4.5], "900 K": [0.0044, 0.044, 0.43, 4.1]}}, "fermi_level_below_the_valence_band_top_eV": {"300 K": [-0.11, -0.05, 0.02, 0.13], "600 K": [-0.3, -0.18, -0.05, 0.09], "900 K": [-0.52, -0.34, -0.16, 0.03]}, "conductivity_mass_in_electron_masses": {"300 K": [2.2, 2.2, 2.2, 2.7], "600 K": [2.8, 2.8, 2.9, 3.5], "900 K": [3.9, 3.9, 4.0, 4.5]}, "seebeck_mass_in_electron_masses": {"300 K": [2.2, 2.2, 2.3, 2.8], "600 K": [2.8, 2.8, 2.9, 3.4], "900 K": [3.6, 3.6, 3.6, 4.0]}, "highest_power_factor_over_relaxation_time_1e10_W_per_m_K2_s": {"300 K": 7.0, "600 K": 21, "900 K": 32}, "doping_at_that_power_factor_per_cm3": {"300 K": 4e+20, "600 K": 1e+21, "900 K": 1e+21}, "seebeck_coefficient_at_that_power_factor_microvolt_per_K": {"300 K": 120, "600 K": 161, "900 K": 225}, "gap_of_these_bands_eV": 4.47}, "ground_state": {"method": "r²SCAN", "program": "our DFT code", "energy_above_hull_meV_per_atom": 0, "magnetic_order_without_4f_moments": "none"}, "notes_on_the_results": {"notes": ["The bands have a gap of 4.47 eV, against a gap of 4.52 eV without spin–orbit coupling. The 4f electrons of Sm are held in the core. That leaves out their moments, which would scatter the carriers, and their levels, which may lie in the gap and trap them.", "Within 0.3 eV of their top, the valence bands have maxima at Γ (one valley), at a point near k = (0.31, 0.5, −0.29) (2 valleys, 0.20 eV lower), at Γ (one valley, 0.21 eV lower) and at the zone-boundary point k = (0.5, 0, 0) (one valley, 0.28 eV lower). Here k is in the reciprocal axes of the conventional cell. Valleys with a barrier of under 15 meV between them count as one.", "The highest power factor is sought among the dopings of 10¹⁷ to 10²¹ per cm³ that give the coefficient the carriers' own sign, and leave the Fermi level within 0.5 eV of the gap. At 600 and 900 K it is still rising at one of those limits."]}, "run_times": {"this_property": ["VASP, r²SCAN single point, 2 runs (12 atoms): 52 s (36 k-points, light settings) and 2.7 min (126 k-points) on 4 vCPUs (AMD EPYC).", "VASP, r²SCAN single point with band energies (12 atoms, 60 k-points, bands at 203 k-points): 3.8 min on 16 vCPUs (AMD EPYC).", "VASP, r²SCAN+SOC single point with band energies, 3 runs (12 atoms, 60 k-points): from 9.5 min (bands at 19 k-points) to 47 min (bands at 75 k-points) on 16 vCPUs (AMD EPYC), summing to 83 min.", "BoltzTraP2, band interpolation and Boltzmann transport (12 atoms, 12 bands, 239 irreducible k-points): 8 s on 4 vCPUs (Intel Xeon).", "BoltzTraP2, band interpolation and search for valleys (12 atoms, 12 bands, 239 irreducible k-points): 3 s on 4 vCPUs (Intel Xeon).", "Together these used 23 vCPU-hours."]}}